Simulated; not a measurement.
{"formula": "Li4PbCoO6", "space_group": "C2", "property": "refractive index and optical absorption", "method": {"name": "r²SCAN+U by independent particles, moved to HSE06's gap, without excitons, local fields, phonons or spin–orbit coupling", "program": "dft", "known_error": "We have no test on magnets, and in our tests on 54 other crystals with direct gaps over 1.2 eV, it missed the refractive index measured below the gap by 3% on average."}, "notes": ["In a magnet one shift for all transitions is crude, and those within an ion's own shell, which colour many such crystals, are missing. If p, d or f levels of Pb form a band edge, spin–orbit coupling mixes them, which can brighten a weak or forbidden transition, though not one that parity forbids.", "The onsets share the error of HSE06's gap. In our tests on 44 magnetic insulators of 3d metals, HSE06 missed the measured gap, mostly an edge of absorption, by 0.7 eV on average, and was usually too wide.", "The remaining notes are on the crystal's structure and ground state.", "In our tests on oxides, the gap in r²SCAN with a U missed measured ones by 0.5 eV on average, and was about as often too wide as too narrow.", "r²SCAN+U can choose the wrong magnetic order, or give one to a crystal that really has none."], "values": {"refractive_index_at_long_wavelengths": 2.25, "electronic_permittivity": 5.05, "refractive_index_at_589_nm": 2.4, "refractive_index_at_589_nm_by_polarisation": {"perpendicular to the ab plane": 2.29, "along a": 2.44, "along b": 2.47}, "birefringence_at_long_wavelengths": 0.147, "birefringence_at_589_nm": 0.184, "abbe_number": 9.3, "onset_of_direct_absorption_at_1_per_μm_eV": 3.1, "onset_above_band_gap_eV": 0.19, "onset_of_direct_absorption_at_10_per_μm_eV": 3.29, "direct_absorption_at_589_nm_per_μm": 0, "efficiency_of_an_ideal_solar_cell_0.5_μm_thick_by_direct_absorption_percent": 3.4}, "structure": {"cell": {"a": 5.179, "b": 9.178, "c": 5.069, "beta": 108.09}, "sites": [["Li", "2a", 0, 0, 0], ["Li", "2a", 0, 0.2827, 0], ["Li", "2a", 0, 0.6147, 0], ["Li", "2b", 0, 0.4688, 0.5], ["Pb", "2b", 0, 0.8033, 0.5], ["Co", "2b", 0, 0.1335, 0.5], ["O", "4c", 0.2298, 0.1333, 0.2739], ["O", "4c", 0.2164, 0.2793, 0.7316], ["O", "4c", 0.2201, 0.9866, 0.7323]], "relaxed_in": "r²SCAN+U (U = 2.3 eV on Co)", "starting_structure": "a calculated one from the Open Quantum Materials Database"}, "ground_state": {"method": "r²SCAN+U", "program": "dft", "energy_above_hull_meV_per_atom": 30, "magnetic_order": "antiferromagnetic"}, "notes_on_the_results": {"notes": ["Every transition is moved up by 1.04 eV, which makes the least direct gap 3.05 eV, as in HSE06. The band gap in HSE06 is 2.91 eV, and without phonons nothing is absorbed between the two.", "The transition across r²SCAN+U's least direct gap is weak: its Kane energy 2|p|²/m is 0.02 eV, as a mean over polarisations. The first transition at that point whose mean Kane energy is 1 eV or more lies 2.24 eV higher.", "The polarisations' onsets lie close together: their spread, from where one reaches 1 per μm to where all do, is 0.04 eV.", "Up to 10 eV, the mean ε₂, smoothed by 0.1 eV, has peaks of 5.6 at 3.8 eV, 6.8 at 5.2 eV and 2.3 at 9.5 eV.", "Sunlight (AM1.5G) offers 2.4 mA/cm² above the band gap of 2.91 eV, of which a film 500 nm thick on a mirror, with no reflection at its front, absorbs 1.4 by direct transitions. With only the radiative loss of a perfect absorber with that gap, a film's efficiency would be 3.4%."]}, "run_times": {"this_property": ["HSE06 single point with band energies (24 atoms, 32 k-points, bands at 6 k-points, spin-polarised): 53 s on 16 vCPUs (AMD EPYC).", "r²SCAN+U single point with independent-particle optics (24 atoms, 168 k-points, 84-point k-mesh for the optics, 146 bands, k·p interpolation between the k-points, spin-polarised): 61 s on 16 vCPUs (AMD EPYC).", "r²SCAN+U single point with independent-particle optics (24 atoms, 168 k-points, 1 k-point for the optics, 42 empty bands, spin-polarised): 3.5 min on 16 vCPUs (Intel Xeon).", "Together these used 86 vCPU-minutes."]}}